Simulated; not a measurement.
{"material": "amorphous In₄₃Ge₂₂Sn₁₉Si₁₆ oxide", "nominal_atomic_percent": {"Ge": 7.9, "In": 15.44, "O": 64.09, "Si": 5.75, "Sn": 6.82}, "how_its_cells_were_made": "The learned potential PET-MAD-S 1.6 cooled 6 melts of about 103 atoms (starting temperature 3000 to 3600 K) at 66 to 78 K/ps, with its pressure corrected to DFT's, to 45% of their starting temperature, and then to 300 K in a few ps. VASP, in r²SCAN+rVV10 without spin, then relaxed each glass's atoms and volume at 0 K. Springs kept the hot anions from pairing. So fast a quench leaves more disorder than a real glass has, and the composition may really crystallise or unmix.", "cell": "Number 3 of 6. One cell's values scatter about the glass's.", "atoms_in_the_cell": {"Ge": 8, "In": 16, "O": 66, "Si": 6, "Sn": 7}, "structure": {"method": "A learned potential's quench, last relaxed in r²SCAN+rVV10 by our DFT code.", "cubic_cell_side_angstrom": 11.059, "positions_angstrom": {"Ge": [[9.54, 3.95, 0.23], [0.59, 7.49, 8.15], [6.28, 2.41, 6.2], [8.92, 3.36, 7.32], [9.01, 9.52, 5.59], [4.97, 10.16, 0.85], [2.6, 5.23, 9.3], [6.3, 7.41, 4.91]], "In": [[11.01, 0.1, 3.28], [3.87, 4.8, 5.31], [9.18, 6.35, 5.9], [6.97, 7.33, 1.26], [3.04, 5.55, 1.68], [8.5, 2.51, 2.67], [5.16, 4.29, 10.46], [2.24, 9.91, 6.42], [2.82, 2.15, 1.63], [1.13, 7.43, 4.35], [0.0, 4.22, 3.18], [10.85, 0.61, 7.41], [5.57, 10.36, 5.78], [8.02, 10.04, 2.61], [7.88, 9.38, 8.73], [2.27, 10.63, 9.79]], "O": [[5.12, 10.37, 3.61], [2.72, 7.1, 2.93], [10.38, 2.19, 3.38], [1.87, 6.84, 9.12], [8.73, 2.37, 0.46], [6.58, 9.49, 1.1], [1.75, 1.01, 8.28], [3.73, 9.13, 1.47], [4.62, 5.16, 3.41], [9.43, 9.69, 10.17], [6.3, 1.4, 7.64], [10.42, 7.64, 0.72], [8.98, 5.07, 7.64], [3.27, 9.58, 8.19], [4.46, 3.65, 1.35], [8.62, 8.03, 2.45], [9.37, 4.38, 1.95], [0.08, 6.39, 6.92], [6.51, 3.24, 3.03], [10.39, 4.71, 5.1], [5.82, 7.64, 3.14], [10.85, 6.46, 3.05], [2.35, 9.08, 4.57], [10.57, 1.2, 9.47], [1.94, 1.22, 11.05], [7.56, 0.36, 9.73], [5.93, 2.48, 10.07], [4.91, 7.59, 8.63], [7.58, 6.28, 4.68], [7.84, 3.17, 5.96], [0.97, 9.26, 10.46], [7.42, 7.72, 10.27], [0.85, 0.33, 5.58], [4.85, 3.3, 6.21], [2.89, 3.6, 10.08], [9.7, 10.91, 1.54], [10.53, 2.73, 7.04], [6.25, 5.36, 1.24], [3.68, 5.85, 10.74], [4.67, 0.79, 1.27], [6.26, 5.39, 8.82], [5.96, 9.8, 7.86], [9.1, 10.42, 7.13], [0.11, 3.77, 10.75], [8.53, 5.13, 10.58], [4.8, 8.38, 5.35], [1.31, 4.23, 8.32], [10.08, 8.18, 5.33], [10.28, 7.49, 9.29], [3.81, 5.26, 7.98], [1.8, 3.98, 2.19], [2.1, 5.86, 5.47], [9.18, 10.68, 4.29], [1.85, 0.83, 3.04], [4.58, 9.97, 10.16], [6.37, 1.11, 5.02], [3.92, 2.27, 3.61], [5.46, 6.17, 6.28], [3.69, 0.3, 5.95], [2.08, 3.28, 5.43], [0.07, 9.0, 2.95], [0.69, 9.12, 7.54], [7.3, 0.86, 2.36], [8.08, 7.6, 7.57], [8.26, 2.69, 8.78], [7.3, 9.06, 5.26]], "Si": [[10.25, 7.8, 2.32], [6.94, 1.76, 9.09], [10.6, 8.58, 10.5], [5.15, 6.17, 7.87], [5.57, 4.37, 2.37], [4.73, 9.18, 8.71]], "Sn": [[9.29, 0.57, 10.82], [2.5, 1.45, 4.84], [3.98, 8.64, 3.4], [8.14, 6.28, 9.07], [5.53, 1.23, 3.12], [1.21, 2.51, 9.61], [0.81, 4.5, 6.41]]}}, "density": {"method": "The volume that VASP's r²SCAN+rVV10 gave after the learned potential's quench.", "known_error": "It was 4% from the measured density (root mean square) in 45 oxide glasses and dense films.", "g_per_cm3": 5.49}, "thermal_conductivity": {"method": "Calculated by the harmonic theory of Allen and Feldman, in r²SCAN+rVV10 without spin, by our plane-wave PAW DFT code. That relaxed the cell's atoms again at its volume, to 0.003 eV/Å, and found its force constants by perturbation theory, at 500 eV and Γ. They were interpolated to 4×4×4 wavevectors, with the long-ranged forces of the Born charges. A mode's diffusivity sums its couplings to the others by the heat flux, and we gave that sum's delta function a Gaussian's standard deviation of 1.1 meV, which is four spacings of the lower half of the modes. The modes have Bose–Einstein statistics, and the structure is frozen at every temperature. Anharmonicity, the long free paths of sound waves, any electrons' heat and a film's interfaces are left out.", "known_error": "It usually reads low, and it failed its check on films. For about 55 bulk oxide glasses at room temperature, it gave a median 0.8 of the measured value, and 0.65 to 1.1 for eight in ten. About a quarter of those were measured as diffusivities, which we multiplied by our own heat capacities. For 19 oxide and nitride films the median was 0.8 too, but that range was 0.5 to 1.6, and it predicted the changes between one laboratory's films no better than assuming none. In–Zn and In–Ga–Zn oxides read 0.45 to 0.75, and no oxide of Hf or Zr could be checked. Other temperatures are nearly unchecked, and the cold values can be much lower still, as Si₃N₄'s was at 100 K.", "at_300_k_w_per_m_k": 0.643, "along_x_y_and_z_at_300_k_w_per_m_k": [0.635, 0.618, 0.675], "by_temperature_w_per_m_k": {"100 K": 0.382, "150 K": 0.492, "200 K": 0.562, "250 K": 0.61, "300 K": 0.643, "400 K": 0.684, "500 K": 0.707, "600 K": 0.72}}, "dielectric_response": {"method": "Perturbation theory in r²SCAN+rVV10 by our DFT code, on a shifted 2×2×2 mesh, with the ions' part from the harmonic modes at Γ. One soft mode can dominate that part in a cell.", "known_error": "These weren't themselves checked against measurements. In 356 oxide cells both constants were a median 2% above those of a method in VASP, whose static constant erred by about 25% against measured oxides. That one was 1.6 to 1.8 times too high for five of nine films with much La or Zr, and only 0.4 to 0.6 of the four highest measured constants, those of Nb₂O₅, SrTa₂O₆, LaLuO₃ and a bismuth borate.", "electronic_dielectric_constant": 3.63, "static_dielectric_constant": 11.9, "mean_born_charges_e": {"Ge": 3.44, "In": 3.31, "O": -1.94, "Si": 3.37, "Sn": 3.93}}, "run_times": ["r²SCAN+rVV10 relaxation, perturbation theory with a field and Allen–Feldman sums in our DFT code (103 atoms): 577 s on 16 vCPUs (AMD EPYC)."]}